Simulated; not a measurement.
{"formula": "MnSi", "space_group": "P2_1/c", "property": "magnetic moments under pressure", "method": {"name": "r²SCAN, from cells of slightly less and more volume with the shape and atoms relaxed, at 0 K", "program": "dft", "known_error": "In our tests of r²SCAN on three strongly magnetic metals, the net moment's fall with pressure was within 12% of the measured one in two of them, but three times too small in YFe₂, and in 29 crystals whose d ln m/d ln V was 1 or more, another meta-GGA found no magnetic order in half, and typically differed by a factor of two in the rest."}, "notes": ["r²SCAN can give V, Cr or Mn moments that are too large, or that the real metal lacks, and may then make it far too soft. In one test, on ten metals in which a third or more of the atoms were of those elements and had at least 1 μB, three bulk moduli were 24 to 43% below the measured ones, and the rest within 18%.", "The remaining notes are on the crystal's structure and ground state.", "r²SCAN can give a metal moments that are too large, or that the real one lacks, and can choose the wrong order."], "caution": "The crystal's structure or ground state is in some doubt; see the notes after the results.", "structure": {"cell": {"a": 4.489, "b": 4.508, "c": 5.3, "beta": 119.09}, "sites": [["Mn", "4e", 0.1854, 0.1407, 0.3941], ["Si", "4e", 0.3197, 0.6435, 0.5876]], "relaxed_in": "r²SCAN", "starting_structure": "a calculated one from the Alexandria database"}, "values": {"log_moment_slope_with_log_volume": 1.02, "hydrostatic_bulk_modulus_GPa": 182}, "measured": ["Measured on MnSi (P213): bulk modulus 167 GPa (X-ray diffraction in a diamond anvil cell).", "Measured on MnSi (P213): bulk modulus 164 GPa."], "ground_state": {"method": "r²SCAN", "program": "dft", "energy_above_hull_meV_per_atom": 92, "magnetic_order": "ferromagnetic", "kind_of_order_is_decided_in_this_method": false}, "notes_on_the_results": {"notes": ["With 2% less and more volume (steps of 0.02 in ln V), and the shape and atoms relaxed, in the same magnetic order, the pressure changes by +3.81 and −3.49 GPa, which is a bulk modulus of 182 GPa. Each 1% of volume changes a by 0.27%, b by 0.30% and c by 0.41%, and the angles too.", "The integral of the spin density's size, which is 1.20 μB per atom, changes by −2.12% when squeezed and by +1.98% when stretched, so d ln m/d ln V is 1.02. The net moment changes by −0.021 and +0.017 μB per formula unit.", "The remaining notes are on the crystal's structure and ground state.", "The crystal lies 92 meV per atom above another structure of this formula, a measured one (COD 9013972) in space group P2_13.", "The magnetic order is undecided, since the lowest states are too close to rank with confidence."]}, "run_times": {"this_property": ["r²SCAN relaxation in a fixed cell, 9 runs (8 atoms, 990 k-points, spin-polarised): from 22 s (3 steps) to 40 s (4 steps) on 16 vCPUs (AMD EPYC), summing to 4.3 min."]}}